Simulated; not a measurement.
{"case": "N in place of Ge or Si at the interface of CoSi₂(001) on Si₀.₅Ge₀.₅(001)", "method": "The results below are calculated by density functional theory, and not measured. Each follows the name of its functional. The learned potential PET-MAD relaxed 277 starting structures. From its lowest, undistorted sites, forms found in other regions and displacements of the best, r²SCAN in our DFT code (PAW, 500 eV, Gaussian smearing of 0.1 eV) relaxed 33 to 0.02 eV/Å on a shifted 3×3 k-mesh, and gave the listed sites' values on 5×5. The slab has a dipole correction. Its two ends are held, at the distance that PET-MAD's relaxation or else the clean cell gave, unless r²SCAN's stress across it was over 0.3 GPa and so reset that. HSE06, also in our DFT code, ran on the whole cell at r²SCAN's structures. Its value is its difference from r²SCAN on 3×3, added to r²SCAN's. Taking that on 2×2 instead moves the energies and shifts that are given by up to 0.10 eV. For 3 of HSE06's sites our DFT code warned that a state with a gap or unpaired electrons might lie lower, which wasn't pursued. Band edges are the bulk crystal's in the same functional, placed in the cell by the potential at its atoms. For the lower density, only each region's lowest site, and any undistorted rival of a distorted one, were relaxed again by r²SCAN in a wider cell, with spin where they had it and values on 3×3. The meshes leave a change of under about 0.03 eV between the densities unresolved. A site has spin only where a moment is given. Nothing has spin–orbit coupling.", "check_against_measurements": "This method failed its check against measurements: r²SCAN missed 14 segregation and partition energies at silicides and germanides by 0.46 eV (root mean square), against 0.28 eV for guessing zero, though nearly all of those rest on one study each and about half weren't at equilibrium. Its shifts at the lowest site missed 22 measured changes in the effective barrier, mostly at unknown densities of dopant, by 0.26 eV, against 0.29 eV for guessing no change, and had the right sign for only 11 of the 15 that were 0.1 eV or more. No measurement tested the segregation energy from the semiconductor's interior, which site is lowest, the barriers themselves, or any value in HSE06 or at the lower density.", "numerical_checks": "In 24 cases at contacts, r²SCAN single points in VASP came within 0.08 eV of our DFT code's for one segregation energy each and any shift, and a finer k-mesh moved those by up to 0.04 eV. A longer search found no lower site for that energy but for a form of Se in Si that only a dense sheet can take. A slab thinner by a fifth moved four dopants' energies at one contact by up to 0.07 eV from the semiconductor's interior and 0.13 eV from the metal's.", "limits": "This is one ordered interface at 0 K, with one dopant atom in each cell. It has no steps, dislocations, vacancies, clusters or second phases, which can dominate a real sample, and nothing tests whether so much of the dopant would dissolve.", "interface": "Calculated figures here are r²SCAN's, unless another method is named. CoSi₂ (fluorite type, space group Fm-3m, with a = 5.32 Å before straining) is laid with its (001) face on Si₀.₅Ge₀.₅(001), and its [1 0 0] direction along the semiconductor's [1 0 0]. The semiconductor has r²SCAN's own lattice, and the contact is strained to fit it, by +4.4% both along that direction and across it. That leaves it under a mean tension of 6.9 GPa, which a relaxed film lacks. That stress lowers a dopant's energy inside the contact by about 0.21 eV for each 5 Å³ that it adds, and does the opposite for one that shrinks the crystal. The SiGe is an ordered stand-in for the random alloy, in which every atom has two Si and two Ge neighbours. The Si₀.₅Ge₀.₅ ends in a plane of 2 Si and 2 Ge. The next plane has 2 Si, and the one over it 8 Si. At the interface, 2 Si lie off the contact's own sites, and are counted with it. The bonds from the semiconductor to the contact, up to 1.2 times the sum of the covalent radii, are 4 Si–Si of 2.29 to 2.39 Å and 4 Ge–Si of 2.34 to 2.42 Å. The slab has 29 Å of the semiconductor under 14 Å of the contact. The contact's far face is held on the strained crystal's sites, and is bare. Hydrogen closes every bond of the semiconductor's far face. The learned potential PET-MAD searched over where each crystal ends and how the two lie, with single atoms of Co and Si added or removed, and r²SCAN relaxed 10 of its lowest structures. The lowest of those was taken. Short anneals with that potential then found no lower arrangement of the same atoms. The search may have missed a lower structure, and kept only abrupt ones, so any mixing or further reaction of the two crystals is left out. The structure wasn't compared with a measured one.", "definitions": "The segregation energy is that of the cell with N on the lowest site found at the interface, less that with it on the lowest found in one side's interior, both in place of Ge or Si. It is negative where the dopant prefers the interface, which reaches from about 3.9 Å under the boundary to 3.8 Å over it. The boundary is the height at which Si₀.₅Ge₀.₅, below, meets CoSi₂. The energies in sites count from that lowest site at the interface. Every cell is neutral and has one dopant, so in an interior too the dopants form a sheet. Its carriers can pass to the other side, 1 to 2 nm away, so that reference isn't a bulk crystal's at a set Fermi level. The shift is the doped cell's barrier for electrons less the clean cell's, from the electrostatic potential at the deep atoms of each side, so that it includes any band bending in the first 1 to 2 nm. The barrier for holes changes by as much the other way. A barrier lies between the Fermi level and a band edge of bulk Si₀.₅Ge₀.₅, and is negative where the Fermi level is in that band. N was also tried in place of Co or as an interstitial, with DFT only where the potential put that near the lowest. Sites that replace different atoms are compared at the chemical potentials that the crystals Si, Ge and CoSi₂ set.", "warnings": ["In r²SCAN the fit leaves CoSi₂ under a mean tension of 6.9 GPa, which can move a misfitting dopant's energy there by tenths of an eV from a relaxed film's.", "Some of these results are doubtful; see the notes after them."], "dopant_density_in_1e14_per_cm2": 1.62, "segregation_energy_eV": {"from the interior of Si₀.₅Ge₀.₅": {"r2SCAN": -2.74, "HSE06": -2.82}, "from the interior of CoSi₂": {"r2SCAN": -4.19, "HSE06": -4.48}}, "electron_barrier_shift_eV": {"r2SCAN": 0.02, "HSE06": 0.01}, "lowest_site_at_the_interface": {"relaxed_in": "r2SCAN", "place": "the first atomic layer of CoSi₂", "sort": "in place of Si", "height_over_the_boundary_A": 0.4, "neighbours": "2 Si at 1.76 to 1.77 Å and 1 Ge at 1.93 Å", "replaces_atom": 101, "moved_off_that_site_A": 0.6}, "partition_energy_eV": {"inside CoSi₂ less inside Si₀.₅Ge₀.₅": {"r2SCAN": 1.45, "HSE06": 1.66}}, "barriers_eV": {"r2SCAN": {"clean": {"for electrons": 0.4, "for holes": 0.2}, "doped": {"for electrons": 0.42, "for holes": 0.18}}, "HSE06": {"clean": {"for electrons": 0.59, "for holes": 0.34}, "doped": {"for electrons": 0.6, "for holes": 0.33}}}, "at_a_lower_density_in_r2SCAN": {"dopant_density_in_1e14_per_cm2": 0.81, "segregation_energy_eV": {"from the interior of Si₀.₅Ge₀.₅": -2.75, "from the interior of CoSi₂": -4.21}, "electron_barrier_shift_eV": 0.01, "neighbours_at_the_interface": "2 Si at 1.77 to 1.78 Å and 1 Ge at 1.94 Å"}, "over_all_sorts_of_site_in_r2SCAN": {"lowest_sort": {"at the interface": "in place of Si", "inside Si₀.₅Ge₀.₅": "as an interstitial", "inside CoSi₂": "as an interstitial"}, "segregation_energy_eV": {"from the interior of Si₀.₅Ge₀.₅": -2.0, "from the interior of CoSi₂": -1.61}, "electron_barrier_shift_eV": 0.02}, "sites": [{"relaxed_in": "r2SCAN", "place": "the interior of Si₀.₅Ge₀.₅", "sort": "in place of Ge", "height_over_the_boundary_A": -15.9, "neighbours": "2 Si at 1.81 to 1.84 Å and 1 Ge at 2.14 Å", "replaces_atom": 46, "moved_off_that_site_A": 0.4, "counts_as_the_interface": false, "energy_eV": {"r2SCAN": 2.74, "HSE06": 2.82}}, {"relaxed_in": "r2SCAN", "place": "the interior of Si₀.₅Ge₀.₅", "sort": "in place of Ge", "height_over_the_boundary_A": -15.7, "neighbours": "2 Si at 1.86 to 1.87 Å", "replaces_atom": 46, "counts_as_the_interface": false, "energy_eV": {"r2SCAN": 2.75}}, {"relaxed_in": "r2SCAN", "place": "the interior of Si₀.₅Ge₀.₅", "sort": "in place of Ge", "height_over_the_boundary_A": -15.5, "neighbours": "2 Si at 1.81 to 1.84 Å and 1 Ge at 2.14 Å", "replaces_atom": 46, "moved_off_that_site_A": 0.4, "counts_as_the_interface": false, "energy_eV": {"r2SCAN": 2.74}}, {"relaxed_in": "r2SCAN", "place": "the interior of Si₀.₅Ge₀.₅", "sort": "as an interstitial", "height_over_the_boundary_A": -14.9, "neighbours": "2 Si at 1.62 to 1.63 Å", "counts_as_the_interface": false, "energy_eV": {"r2SCAN": 2.01}, "raises_the_upper_ends_levels_against_the_lowers_by_eV": {"r2SCAN": -0.29}}, {"relaxed_in": "r2SCAN", "place": "the interior of Si₀.₅Ge₀.₅", "sort": "as an interstitial", "height_over_the_boundary_A": -13.5, "neighbours": "2 Si at 1.62 Å", "counts_as_the_interface": false, "energy_eV": {"r2SCAN": 2.0}, "raises_the_upper_ends_levels_against_the_lowers_by_eV": {"r2SCAN": -0.28}}, {"relaxed_in": "r2SCAN", "place": "the seventh atomic layer of Si₀.₅Ge₀.₅", "sort": "in place of Ge", "height_over_the_boundary_A": -8.6, "neighbours": "2 Si at 1.81 to 1.84 Å and 1 Ge at 2.14 Å", "replaces_atom": 56, "moved_off_that_site_A": 0.4, "counts_as_the_interface": false, "energy_eV": {"r2SCAN": 2.73}}, {"relaxed_in": "r2SCAN", "place": "the third atomic layer of Si₀.₅Ge₀.₅", "sort": "in place of Si", "height_over_the_boundary_A": -3.5, "neighbours": "2 Si at 1.79 to 1.80 Å and 1 Ge at 2.07 Å", "replaces_atom": 79, "moved_off_that_site_A": 0.5, "largest_move_of_another_atom_A": 0.8, "counts_as_the_interface": true, "energy_eV": {"r2SCAN": 2.33, "HSE06": 2.35}, "electron_barrier_shift_eV": {"r2SCAN": -0.1, "HSE06": -0.12}}, {"relaxed_in": "r2SCAN", "place": "the first atomic layer of Si₀.₅Ge₀.₅", "sort": "in place of Ge", "height_over_the_boundary_A": -1.0, "neighbours": "2 Si at 1.77 Å and 1 Ge at 1.99 Å", "replaces_atom": 84, "moved_off_that_site_A": 0.8, "counts_as_the_interface": true, "energy_eV": {"r2SCAN": 1.24}, "electron_barrier_shift_eV": {"r2SCAN": 0.05}}, {"relaxed_in": "r2SCAN", "place": "the first atomic layer of Si₀.₅Ge₀.₅", "sort": "in place of Ge", "height_over_the_boundary_A": -0.1, "neighbours": "3 Si at 1.78 to 1.87 Å", "replaces_atom": 84, "moved_off_that_site_A": 0.6, "counts_as_the_interface": true, "energy_eV": {"r2SCAN": 1.25}, "electron_barrier_shift_eV": {"r2SCAN": 0.02}}, {"relaxed_in": "r2SCAN", "place": "the first atomic layer of Si₀.₅Ge₀.₅", "sort": "in place of Si", "height_over_the_boundary_A": 0.0, "neighbours": "3 Si at 1.75 to 1.79 Å", "replaces_atom": 83, "moved_off_that_site_A": 0.7, "largest_move_of_another_atom_A": 1.1, "counts_as_the_interface": true, "energy_eV": {"r2SCAN": 0.88}, "electron_barrier_shift_eV": {"r2SCAN": 0.07}}, {"relaxed_in": "r2SCAN", "place": "the first atomic layer of CoSi₂", "sort": "in place of Si", "height_over_the_boundary_A": 0.4, "neighbours": "2 Si at 1.76 to 1.77 Å and 1 Ge at 1.93 Å", "replaces_atom": 101, "moved_off_that_site_A": 0.6, "counts_as_the_interface": true, "energy_eV": {"r2SCAN": 0.0, "HSE06": 0.0}, "electron_barrier_shift_eV": {"r2SCAN": 0.02, "HSE06": 0.01}}, {"relaxed_in": "r2SCAN", "place": "the interior of CoSi₂", "sort": "in place of Co", "height_over_the_boundary_A": 8.2, "neighbours": "4 Si at 1.89 to 1.92 Å", "replaces_atom": 131, "moved_off_that_site_A": 1.0, "counts_as_the_interface": false, "energy_eV": {"r2SCAN": 1.65}}, {"relaxed_in": "r2SCAN", "place": "the interior of CoSi₂", "sort": "as an interstitial", "height_over_the_boundary_A": 9.5, "neighbours": "2 Si at 1.69 Å and 2 Co at 1.93 Å", "counts_as_the_interface": false, "energy_eV": {"r2SCAN": 1.61}}, {"relaxed_in": "r2SCAN", "place": "the interior of CoSi₂", "sort": "in place of Si", "height_over_the_boundary_A": 9.6, "neighbours": "2 Co at 1.75 to 1.76 Å and 1 Si at 1.86 Å", "replaces_atom": 136, "moved_off_that_site_A": 1.1, "counts_as_the_interface": false, "energy_eV": {"r2SCAN": 4.19, "HSE06": 4.48}}, {"relaxed_in": "r2SCAN", "place": "the interior of CoSi₂", "sort": "in place of Si", "height_over_the_boundary_A": 10.2, "neighbours": "4 Co at 1.83 to 1.96 Å and 1 Si at 1.89 Å", "replaces_atom": 136, "moved_off_that_site_A": 0.6, "largest_move_of_another_atom_A": 0.9, "counts_as_the_interface": false, "energy_eV": {"r2SCAN": 4.26}}], "change_in_an_electrons_potential_energy": {"about": "In r²SCAN, with the dopant on that lowest site: the median over the other atoms in slices of 4 Å, against the deep atoms of Si₀.₅Ge₀.₅.", "height_over_the_boundary_A": [-29, -25, -22, -19, -14, -10, -6, -2, 2, 6, 10, 13], "eV": [0.0, 0.0, 0.0, 0.0, 0.0, 0.0, 0.0, 0.02, -0.04, -0.04, -0.02, -0.02]}, "structures": {"about": "Cartesian positions in Å, both relaxed in r²SCAN. The doped one has the lowest site at the interface, and began from PET-MAD's relaxed structure. Atoms count from 1.", "cell": [[5.5488, 5.5488, 0.0], [-5.5488, 5.5488, 0.0], [0.0, 0.0, 58.5218]], "boundary_z": 37.38, "held_atoms": [1, 2, 3, 5, 17, 18, 19, 21, 33, 34, 35, 36, 37, 38, 39, 40, 140, 141, 142, 148, 149, 150, 156, 157, 158, 164, 165, 166], "clean": ["Si -1.168 4.295 7.867", "Ge 1.553 7.168 7.828", "Si -0.082 8.240 9.183", "Si -1.411 6.861 10.554", "Ge -2.792 5.506 9.125", "Ge 1.311 9.671 10.528", "Si 5.502 5.513 11.938", "Si -1.378 9.678 13.321", "Ge -2.764 8.304 11.919", "Ge 1.336 1.368 13.312", "Si -0.050 2.745 14.710", "Si 4.167 6.909 16.096", "Ge 2.784 5.526 14.701", "Ge 1.335 4.140 16.093", "Si -0.050 5.525 17.485", "Ge 2.783 8.302 17.483", "Si -1.167 9.845 7.867", "Ge 1.554 1.619 7.828", "Si -0.081 2.692 9.183", "Si 4.139 6.861 10.554", "Ge 2.757 5.506 9.125", "Ge 1.312 4.122 10.528", "Si -0.046 5.514 11.938", "Si -1.378 4.130 13.321", "Ge 2.785 8.304 11.919", "Ge 1.336 6.917 13.312", "Si -0.050 8.294 14.710", "Si -1.382 6.909 16.096", "Ge -2.765 5.526 14.701", "Ge 1.335 9.689 16.093", "Si 5.499 5.525 17.485", "Ge -2.765 8.302 17.483", "H -0.083 5.286 7.658", "H -1.570 3.881 6.498", "H 1.099 6.715 6.441", "H 2.569 8.284 7.572", "H -1.569 9.432 6.498", "H -0.082 10.836 7.658", "H 2.572 2.734 7.573", "H 1.099 1.168 6.441", "Si -1.381 4.140 18.874", "Ge 1.334 6.916 18.873", "Si -0.050 8.304 20.263", "Si -1.382 6.918 21.651", "Ge -2.766 5.530 20.262", "Ge 1.334 9.693 21.653", "Si 5.498 5.534 23.042", "Si -1.382 9.697 24.431", "Ge -2.765 8.307 23.041", "Ge 1.333 1.373 24.431", "Si -0.049 2.764 25.820", "Si 4.166 6.925 27.204", "Ge 2.780 5.534 25.820", "Ge 1.334 4.151 27.216", "Si -0.056 5.545 28.598", "Ge -2.761 2.760 28.600", "Si -1.381 9.689 18.874", "Ge 1.334 1.367 18.873", "Si -0.050 2.755 20.263", "Si 4.167 6.918 21.652", "Ge 2.783 5.530 20.262", "Ge 1.334 4.145 21.653", "Si -0.051 5.534 23.042", "Si -1.382 4.148 24.431", "Ge 2.784 8.307 23.041", "Ge 1.333 6.922 24.431", "Si -0.049 8.313 25.820", "Si -1.383 6.925 27.204", "Ge -2.768 5.534 25.820", "Ge 1.334 9.699 27.216", "Si 5.493 5.545 28.598", "Ge -2.761 8.309 28.600", "Si -1.382 4.156 29.988", "Ge 1.332 6.929 29.989", "Si -0.039 8.332 31.377", "Si -1.385 6.933 32.724", "Ge -2.782 5.529 31.378", "Ge 1.334 9.704 32.811", "Si 5.463 5.586 34.149", "Si 4.172 4.173 35.545", "Ge -2.724 8.289 34.161", "Ge 1.326 1.393 35.547", "Si 0.040 2.882 36.912", "Ge 2.626 5.392 36.900", "Si -3.279 5.077 39.275", "Si 5.376 5.679 39.401", "Co 1.346 6.929 40.480", "Si 2.763 8.290 41.833", "Si -0.056 8.303 41.805", "Co 1.348 4.157 43.040", "Si 2.729 5.538 44.360", "Si -0.033 5.538 44.366", "Si 0.428 8.790 39.238", "Si -2.690 8.188 39.405", "Co -1.428 4.158 40.479", "Si -0.069 5.572 41.832", "Si -2.796 5.562 41.812", "Co 4.122 6.932 43.100", "Si -0.033 2.777 44.358", "Si 2.729 8.325 44.367", "Si -1.434 6.941 37.823", "Si -1.382 9.705 29.988", "Ge 1.332 1.381 29.989", "Si -0.039 2.783 31.377", "Si -1.385 1.384 32.724", "Ge 2.767 5.529 31.377", "Ge 1.334 4.155 32.811", "Si -0.085 5.586 34.149", "Si -1.376 4.173 35.545", "Ge -2.724 2.740 34.161", "Ge 1.327 6.942 35.547", "Si 0.040 8.430 36.912", "Ge -2.923 5.392 36.900", "Si 2.270 5.076 39.275", "Si -0.173 5.679 39.401", "Co 1.346 1.380 40.480", "Si -2.786 8.290 41.833", "Si -0.056 2.754 41.805", "Co 1.348 9.706 43.040", "Si -2.820 5.538 44.360", "Si 5.515 5.538 44.366", "Si 0.428 3.241 39.238", "Si 2.859 8.188 39.405", "Co 4.121 4.158 40.479", "Si 5.480 5.572 41.832", "Si 2.753 5.562 41.812", "Co -1.427 6.932 43.100", "Si -0.033 8.325 44.358", "Si 2.729 2.776 44.367", "Si 4.115 6.941 37.823", "Co -1.427 4.157 45.639", "Co 1.348 1.383 45.639", "Co 1.348 6.932 45.639", "Co 4.122 4.157 45.639", "Si -0.037 5.542 46.917", "Si -2.815 5.543 46.927", "Co 4.122 6.932 48.193", "Si -0.040 2.770 49.479", "Si 2.735 8.318 49.486", "Co 4.122 4.157 50.751", "Si 5.509 5.544 52.022", "Si 2.734 5.544 52.022", "Si 2.732 2.773 46.917", "Si -0.038 2.771 46.927", "Co 1.347 9.706 48.196", "Si -2.814 5.545 49.479", "Si 5.508 5.545 49.486", "Co 1.347 6.932 50.751", "Si 2.735 8.318 52.022", "Si -0.041 8.318 52.022", "Si 2.732 8.321 46.917", "Si -0.038 8.320 46.927", "Co 1.347 4.157 48.196", "Si 2.735 5.545 49.479", "Si -0.041 5.545 49.486", "Co 1.347 1.383 50.751", "Si 2.735 2.769 52.022", "Si -0.041 2.770 52.022", "Si 5.511 5.542 46.917", "Si 2.733 5.543 46.927", "Co -1.427 6.932 48.193", "Si -0.040 8.319 49.479", "Si 2.735 2.769 49.486", "Co -1.427 4.157 50.751", "Si -0.040 5.544 52.022", "Si -2.815 5.544 52.022"], "doped": ["Si -1.168 4.295 8.003", "Ge 1.553 7.168 7.963", "Si -0.082 8.240 9.318", "Si -1.418 6.867 10.690", "Ge -2.792 5.506 9.261", "Ge 1.304 9.677 10.663", "Si 5.492 5.521 12.073", "Si -1.395 9.691 13.457", "Ge -2.774 8.312 12.054", "Ge 1.320 1.382 13.447", "Si -0.069 2.760 14.845", "Si 4.142 6.929 16.232", "Ge 2.764 5.540 14.837", "Ge 1.309 4.160 16.229", "Si -0.078 5.547 17.622", "Ge 2.755 8.323 17.617", "Si -1.167 9.845 8.003", "Ge 1.554 1.619 7.964", "Si -0.081 2.692 9.319", "Si 4.131 6.868 10.690", "Ge 2.757 5.507 9.260", "Ge 1.304 4.130 10.664", "Si -0.057 5.522 12.073", "Si -1.395 4.143 13.457", "Ge 2.775 8.312 12.054", "Ge 1.320 6.931 13.448", "Si -0.069 8.309 14.846", "Si -1.407 6.929 16.233", "Ge -2.784 5.541 14.837", "Ge 1.309 9.710 16.229", "Si 5.471 5.548 17.621", "Ge -2.794 8.323 17.620", "H -0.083 5.286 7.794", "H -1.570 3.881 6.634", "H 1.099 6.715 6.577", "H 2.569 8.284 7.708", "H -1.569 9.432 6.634", "H -0.082 10.836 7.794", "H 2.572 2.734 7.709", "H 1.099 1.168 6.577", "Si -1.416 4.166 19.010", "Ge 1.300 6.944 19.008", "Si -0.086 8.333 20.399", "Si -1.425 6.952 21.785", "Ge -2.804 5.557 20.397", "Ge 1.291 9.728 21.790", "Si 5.453 5.569 23.179", "Si -1.435 9.734 24.565", "Ge -2.811 8.342 23.174", "Ge 1.284 1.416 24.565", "Si -0.101 2.807 25.952", "Si 4.108 6.971 27.329", "Ge 2.725 5.573 25.953", "Ge 1.274 4.197 27.352", "Si -0.114 5.588 28.738", "Ge -2.823 2.807 28.719", "Si -1.416 9.717 19.010", "Ge 1.298 1.395 19.010", "Si -0.089 2.784 20.401", "Si 4.122 6.954 21.792", "Ge 2.746 5.560 20.399", "Ge 1.290 4.180 21.788", "Si -0.098 5.570 23.176", "Si -1.433 4.193 24.569", "Ge 2.735 8.344 23.184", "Ge 1.276 6.962 24.571", "Si -0.111 8.353 25.963", "Si -1.451 6.979 27.362", "Ge -2.820 5.584 25.961", "Ge 1.274 9.748 27.344", "Si 5.431 5.593 28.724", "Ge -2.839 8.369 28.765", "Si -1.454 4.197 30.115", "Ge 1.275 6.985 30.114", "Si -0.100 8.385 31.494", "Si -1.448 6.980 32.822", "Ge -2.851 5.573 31.495", "Ge 1.259 9.763 32.929", "Si 5.404 5.619 34.280", "Si 4.098 4.195 35.632", "Ge -2.800 8.341 34.232", "Ge 1.280 1.439 35.629", "Si 0.010 2.938 36.973", "Ge 2.561 5.435 36.954", "Si -3.249 5.090 39.281", "Si 5.396 5.669 39.389", "Co 1.353 6.909 40.480", "Si 2.780 8.272 41.835", "Si -0.032 8.272 41.817", "Co 1.387 4.124 43.061", "Si 2.763 5.520 44.362", "Si 0.000 5.510 44.380", "Si 0.423 8.775 39.235", "Si -2.557 8.070 39.307", "Co -1.404 4.152 40.483", "Si -0.030 5.537 41.865", "Si -2.757 5.544 41.826", "Co 4.153 6.909 43.070", "Si -0.009 2.748 44.360", "Si 2.763 8.296 44.364", "N -1.870 7.421 37.817", "Si -1.444 9.781 30.133", "Ge 1.237 1.428 30.140", "Si -0.149 2.824 31.538", "Si -1.508 1.488 32.972", "Ge 2.716 5.623 31.532", "Ge 1.276 4.203 32.889", "Si -0.127 5.623 34.214", "Si -1.400 4.342 35.713", "Ge -2.894 2.873 34.442", "Ge 1.104 6.974 35.752", "Si -0.448 8.225 37.138", "Ge -2.713 5.839 37.098", "Si 2.315 4.996 39.310", "Si -0.062 5.568 39.434", "Co 1.438 1.359 40.450", "Si -2.742 8.256 41.837", "Si -0.008 2.733 41.800", "Co 1.375 9.686 43.043", "Si -2.805 5.521 44.367", "Si 5.539 5.521 44.365", "Si 0.514 3.192 39.280", "Si 2.855 8.196 39.411", "Co 4.153 4.083 40.456", "Si 5.518 5.545 41.820", "Si 2.778 5.523 41.806", "Co -1.395 6.908 43.127", "Si -0.009 8.317 44.364", "Si 2.755 2.755 44.375", "Si 4.100 6.958 37.847", "Co -1.404 4.136 45.635", "Co 1.367 1.362 45.651", "Co 1.373 6.914 45.635", "Co 4.148 4.143 45.650", "Si -0.023 5.533 46.922", "Si -2.793 5.520 46.928", "Co 4.133 6.923 48.195", "Si -0.036 2.767 49.479", "Si 2.746 8.308 49.486", "Co 4.122 4.157 50.751", "Si 5.509 5.544 52.022", "Si 2.734 5.544 52.022", "Si 2.749 2.761 46.925", "Si -0.025 2.754 46.928", "Co 1.362 9.694 48.198", "Si -2.811 5.543 49.480", "Si 5.517 5.537 49.485", "Co 1.347 6.932 50.751", "Si 2.735 8.318 52.022", "Si -0.041 8.318 52.022", "Si 2.750 8.308 46.922", "Si -0.013 8.300 46.927", "Co 1.360 4.148 48.194", "Si 2.740 5.543 49.480", "Si -0.028 5.533 49.484", "Co 1.347 1.383 50.751", "Si 2.735 2.769 52.022", "Si -0.041 2.770 52.022", "Si 5.527 5.532 46.928", "Si 2.753 5.533 46.928", "Co -1.413 6.920 48.193", "Si -0.036 8.318 49.480", "Si 2.746 2.760 49.484", "Co -1.427 4.157 50.751", "Si -0.040 5.544 52.022", "Si -2.815 5.544 52.022"]}, "notes_on_the_results": {"warnings": ["Inside Si₀.₅Ge₀.₅, r²SCAN puts N 0.74 eV lower as an interstitial, so the main value from there isn't counted from its lowest site.", "Inside CoSi₂, r²SCAN puts N 2.59 eV lower as an interstitial, so the main value from there isn't counted from its lowest site."]}, "run_times": ["r²SCAN relaxation in our DFT code, 46 runs (166 to 167 atoms): 219 to 750 s each on 16 vCPUs (AMD EPYC).", "search of the dopant's sites with the learned potential PET-MAD (166 atoms): 910 s on 16 vCPUs (AMD EPYC).", "r²SCAN single point in our DFT code, 36 runs (2 to 167 atoms): 5 to 595 s each on 16 vCPUs (AMD EPYC).", "r²SCAN relaxation in our DFT code, 9 runs (166 to 332 atoms): 211 to 486 s each on 32 vCPUs (AMD EPYC).", "r²SCAN single point in our DFT code, 8 runs (166 to 332 atoms): 198 to 609 s each on 32 vCPUs (AMD EPYC).", "HSE06 single point in our DFT code, 10 runs (166 atoms): 189 to 497 s each on 32 vCPUs (AMD EPYC).", "HSE06 single point in our DFT code, 2 runs (2 atoms): 6 to 7 s each on 16 vCPUs (AMD EPYC).", "r²SCAN band edges of a bulk crystal in our DFT code, 2 runs (4 atoms): 8 to 9 s each on 16 vCPUs (AMD EPYC).", "HSE06 band edges of a bulk crystal in our DFT code (4 atoms): 20 s on 16 vCPUs (AMD EPYC)."]}